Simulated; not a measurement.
{"formula": "MnFeP", "space_group": "Pnma", "property": "Raman spectrum", "method": {"name": "harmonic modes at Γ, from force constants by displacements in r²SCAN", "program": "The DFT code, with our own scripts for the modes and their symmetries", "known_error": "In our tests on 8 metals, half of 23 measured Raman lines were met within 2.1%, but three were 13 to 15% off."}, "notes": ["Only a few kinds of bond are examined in naming a mode's motion, so it may also stretch others.", "The lines' areas aren't calculated.", "Scattering by magnons is left out.", "The k-points can move a metal's low modes far: in our tests a denser mesh raised one by half in one metal, and made a large imaginary one real in another.", "The remaining notes are on the crystal's structure and ground state.", "A real form can lie above another if it is made at high pressure or temperature. DFT can also misrank two forms, as r²SCAN puts rutile above anatase, and hcp Co above bcc.", "r²SCAN puts the magnetic metals Cr, Fe and Co too low in energy beside many of their compounds, so one that has been made can seem unstable, most of all where that element is among its competing phases.", "r²SCAN can give a metal moments that are too large, or that the real one lacks, and can choose the wrong order.", "r²SCAN's large moments on Mn made several metals' volumes over 5% too large in our tests."], "caution": "Some of these results are doubtful; see the notes after them.", "structure": {"cell": {"a": 5.876, "b": 3.57, "c": 6.626}, "sites": [["Mn", "4c", 0.0189, 0.25, 0.1769], ["Fe", "4c", 0.1553, 0.25, 0.5627], ["P", "4c", 0.2819, 0.25, 0.8754]], "relaxed_in": "r²SCAN", "starting_structure": "a calculated one from the Materials Project"}, "values": {"lines_allowed_by_symmetry": 18, "strongest_line_cm-1": null, "strongest_line_percent_of_area": null, "strongest_line_efficiency_1e-9_per_cm_per_sr": null, "total_efficiency_1e-9_per_cm_per_sr": null, "lines": [{"frequency_cm-1": 145, "symmetry": "Ag", "kinetic_energy_and_motion": "Mn 85%"}, {"frequency_cm-1": 162, "symmetry": "Ag", "kinetic_energy_and_motion": "Mn 59%, Fe 21%, P 20%"}, {"frequency_cm-1": 176, "symmetry": "B2g", "kinetic_energy_and_motion": "Mn 94%"}, {"frequency_cm-1": 179, "symmetry": "B1g", "kinetic_energy_and_motion": "Mn 91%"}, {"frequency_cm-1": 198, "symmetry": "B3g", "kinetic_energy_and_motion": "Mn 91%"}, {"frequency_cm-1": 217, "symmetry": "B2g", "kinetic_energy_and_motion": "Mn 93%"}, {"frequency_cm-1": 220, "symmetry": "Ag", "kinetic_energy_and_motion": "Fe 60%, Mn 32%"}, {"frequency_cm-1": 220, "symmetry": "B3g", "kinetic_energy_and_motion": "Fe 63%, P 28%"}, {"frequency_cm-1": 243, "symmetry": "B1g", "kinetic_energy_and_motion": "Fe 76%, P 21%"}, {"frequency_cm-1": 252, "symmetry": "Ag", "kinetic_energy_and_motion": "Fe 58%, P 29%"}, {"frequency_cm-1": 265, "symmetry": "B2g", "kinetic_energy_and_motion": "Fe 91%"}, {"frequency_cm-1": 309, "symmetry": "B2g", "kinetic_energy_and_motion": "Fe 88%"}, {"frequency_cm-1": 346, "symmetry": "Ag", "kinetic_energy_and_motion": "P 65%, Fe 25%; stretches Fe–P"}, {"frequency_cm-1": 363, "symmetry": "B2g", "kinetic_energy_and_motion": "P 92%; stretches Fe–P"}, {"frequency_cm-1": 422, "symmetry": "B1g", "kinetic_energy_and_motion": "P 70%, Fe 24%; stretches Fe–P"}, {"frequency_cm-1": 424, "symmetry": "B3g", "kinetic_energy_and_motion": "P 69%, Fe 31%; stretches Fe–P"}, {"frequency_cm-1": 427, "symmetry": "B2g", "kinetic_energy_and_motion": "P 90%; stretches Fe–P"}, {"frequency_cm-1": 435, "symmetry": "Ag", "kinetic_energy_and_motion": "P 70%, Fe 30%; stretches Fe–P"}], "optical_modes_by_where_symmetry_allows_them": {"Raman": "6Ag + 3B1g + 6B2g + 3B3g", "infrared": "5B1u + 2B2u + 5B3u", "neither Raman nor infrared": "3Au"}}, "ground_state": {"method": "r²SCAN", "program": "dft", "energy_above_hull_meV_per_atom": 36, "magnetic_order": "ferromagnetic"}, "notes_on_the_results": {"notes": ["In r²SCAN the crystal has no gap, so any laser would be in resonance.", "A separate calculation of its harmonic spectrum, by frozen waves, found no imaginary mode at its own wavevectors.", "The remaining notes are on the crystal's structure and ground state.", "The crystal lies 36 meV per atom above another structure of this formula, one built by analogy with a form of MnNiP, in space group P-62m."]}, "run_times": {"this_property": ["r²SCAN finite-difference Γ-point phonons with their ground state (12 atoms, 600 k-points, spin-polarised): 32 min on 16 vCPUs (Intel Xeon)."]}}